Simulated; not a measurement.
{"formula": "Cs3MoCl6", "space_group": "P-31c", "property": "orbital make-up of the electronic states", "method": {"name": "r²SCAN+U+rVV10 (U = 2.7 eV on Mo), with Löwdin's projections of the states", "program": "our DFT code", "known_error": "In our tests on eleven compounds of Cr to Ni, VASP's U, which acts on other orbitals than our DFT code's, gave the d states 1 to 9 points more of the valence edge, in one made the lowest empty state another band's, and moved the d states' centre up by up to 0.4 eV and the anion's p down by up to 0.6 in the five where those were compared, while another choice of orbitals often changes a share by 10 to 60% of itself."}, "notes": ["Our DFT code projects the states on free atoms' orbitals, made orthogonal by Löwdin's method, and our own script averages over energy, so counts and shares are approximate.", "A shell's centre is the mean energy of the middle 80% of its filled states, over all its element's atoms, and its marks are the means around their 10% and 90% points. Its count includes its share of the bonds, so a formally empty shell has one too.", "Energies are from the valence-band top, and states are counted down to −17 eV. A shell may have gaps between its marks, so its centre is a mean and needn't be a level. Weight in a distant band can pull a mark far out, and the centre too.", "The U lowers the filled states of the shell that it acts on and raises the empty ones, so these figures depend on its size.", "The shares of the highest filled and the lowest empty state are means over any states that are degenerate with them. Those within 0.3 eV can differ, since a flatter band nearby can outweigh that state.", "The rest of the states lies in shells that aren't named, such as most elements' outer s, or in no orbital, as between the atoms. Most metals' empty p shells aren't projected on, so their neighbours' counts and shares take in part of that weight.", "The empty d shell of Cs isn't projected on, so the other atoms' shares take in part of that weight.", "These states are calculated without spin–orbit coupling, which would split Cs 5p.", "The remaining notes are on the crystal's structure and ground state.", "r²SCAN+U+rVV10 can choose the wrong magnetic order, or give one to a crystal that really has none."], "caution": "The crystal's structure or ground state is in some doubt; see the notes after the results.", "structure": {"cell": {"a": 8.258, "c": 13.38}, "sites": [["Cs", "2a", 0, 0, 0.25], ["Cs", "4f", "1/3", "2/3", 0.567], ["Mo", "2c", "1/3", "2/3", 0.25], ["Cl", "12i", 0.0919, 0.4175, 0.1424]], "relaxed_in": "r²SCAN+U+rVV10 (U = 2.7 eV on Mo)", "starting_structure": "a guess, made by putting other elements into another crystal's structure, and relaxing or resizing it with learned potentials"}, "values": {"filled_shells": {"Cs 5p": {"electrons_per_atom": 6.0, "centre_eV": -6.81, "lower_mark_eV": -6.9, "upper_mark_eV": -6.6}, "Mo 4d": {"electrons_per_atom": 4.5, "centre_eV": -2.28, "lower_mark_eV": null, "upper_mark_eV": 0.0}, "Cl 3p": {"electrons_per_atom": 5.6, "centre_eV": -1.83, "lower_mark_eV": -3.2, "upper_mark_eV": -0.9}}, "shares_within_0.3_eV_of_the_valence_band_top_percent": {"Cl 3p": 49, "Mo 4d": 47, "the rest": 4}, "shares_within_0.3_eV_of_the_conduction_band_bottom_percent": {"Mo 4d": 59, "Cl 3p": 27, "the rest": 14}, "shares_of_the_highest_filled_state_percent": {"Cl 3p": 52, "Mo 4d": 46, "the rest": 2}, "shares_of_the_lowest_empty_state_percent": {"Mo 4d": 56, "Cl 3p": 25, "the rest": 19}, "other_spins_edge_below_the_valence_band_top_eV": 0.88, "other_spins_edge_above_the_conduction_band_bottom_eV": 0.45, "top_and_bottom_have_opposite_spins": false}, "ground_state": {"method": "r²SCAN+U+rVV10", "program": "our DFT code", "energy_above_hull_meV_per_atom": 56, "magnetic_order": "ferromagnetic", "kind_of_order_is_decided_in_this_method": false}, "notes_on_the_results": {"notes": ["Part of Mo 4d lies far down, among the s bands, which pull its lower mark down to −5.6 eV, so that isn't given as a value.", "The highest energy at which Cs 5p holds most of the states is −6.66 eV, and the next band begins 2.95 eV above that.", "The remaining notes are on the crystal's structure and ground state.", "The magnetic order is undecided, since the lowest states are too close to rank with confidence. The spins lie 8.2 Å or more apart and hardly couple, so they would be paramagnetic at all but the lowest temperatures.", "The gap depends on the order: in r²SCAN+U+rVV10 and on the same k-points, another state, with opposed spins and no net moment, has a gap that is 0.10 eV wider.", "The gap in r²SCAN+U+rVV10 may be too narrow, but a U on Mo or W can also open a gap in a crystal that is really a metal."]}, "run_times": {"this_property": ["Our DFT code, r²SCAN+U+rVV10 single point with density of states (20 atoms, 48 k-points, 320-point k-mesh for the density of states, spin-polarised): 1.9 min on 16 vCPUs (Intel Xeon)."]}}